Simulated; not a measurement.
{"formula": "Na2BaU2S7", "space_group": "I4/mmm", "property": "refractive index and optical absorption", "method": {"name": "r²SCAN+rVV10 by independent particles, moved to HSE06's gap, without excitons, local fields, phonons or spin–orbit coupling", "program": "dft", "known_error": "We have no test on magnets, and in our tests on 54 other crystals with direct gaps over 1.2 eV, it missed the refractive index measured below the gap by 3% on average."}, "notes": ["In a magnet one shift for all transitions is crude, and those within an ion's own shell, which colour many such crystals, are missing. With uranium, spin–orbit coupling could lower the edge by anything from almost nothing to about 1.2 eV, and no value from this spectrum is corrected for that. If p, d or f levels of uranium form a band edge, spin–orbit coupling mixes them, which can brighten a weak or forbidden transition, though not one that parity forbids, and can shrink the spread between polarisations. r²SCAN+rVV10 misplaces the f levels of uranium, so the transitions from or to them are unreliable.", "Spin–orbit coupling, which is left out, splits a partly filled f shell, and may change the gap and this spectrum markedly.", "The onsets share the error of HSE06's gap. We have no test on such magnets, and in our tests on four magnetic dioxides of actinides HSE06 missed the measured gap by 0.3 eV on average.", "The remaining notes are on the crystal's structure and ground state.", "A partly filled 5f shell has several states in r²SCAN, and a calculation can end in one that is up to 0.1 eV per atom above the lowest, with another gap and another ranking of the magnetic orders.", "The ground state's moments on uranium are the spins alone, without the orbital moments that spin–orbit coupling brings. The real moments on uranium, and their order, may be quite different, or they may vanish.", "r²SCAN puts the filled 5f levels of uranium too high and the empty ones too low, so the real gap may be much wider than r²SCAN's.", "With spin–orbit coupling a gap in r²SCAN+rVV10 is usually too narrow, so it needn't be nearer the real one than the gap without.", "r²SCAN+rVV10 can choose the wrong magnetic order, or give one to a crystal that really has none."], "values": {"refractive_index_at_long_wavelengths": 2.59, "electronic_permittivity": 6.68, "refractive_index_at_589_nm": 3.53, "refractive_index_at_589_nm_by_polarisation": {"across c": 3.74, "along c": 3.09}, "birefringence_at_long_wavelengths": 0.015, "birefringence_at_589_nm": 0.654, "abbe_number": null, "onset_of_direct_absorption_at_1_per_μm_eV": 2.03, "onset_above_band_gap_eV": 0.06, "onset_of_direct_absorption_at_10_per_μm_eV": 2.13, "direct_absorption_at_589_nm_per_μm": 7.9, "efficiency_of_an_ideal_solar_cell_0.5_μm_thick_by_direct_absorption_percent": 22.0}, "structure": {"cell": {"a": 5.265, "c": 22.601}, "sites": [["Na", "4d", 0, 0.5, 0.25], ["Ba", "2a", 0, 0, 0], ["U", "4e", 0, 0, 0.3859], ["S", "2b", 0, 0, 0.5], ["S", "4e", 0, 0, 0.2764], ["S", "8g", 0, 0.5, 0.104]], "relaxed_in": "r²SCAN+rVV10", "starting_structure": "a calculated one from the Alexandria database"}, "ground_state": {"method": "r²SCAN+rVV10", "program": "dft", "energy_above_hull_meV_per_atom": 70, "magnetic_order": "antiferromagnetic"}, "notes_on_the_results": {"notes": ["Every transition is moved up by 0.72 eV, which makes the least direct gap 1.97 eV, as in HSE06. That is also its band gap.", "The transition across r²SCAN+rVV10's least direct gap is forbidden or nearly so: its Kane energy 2|p|²/m is under 0.01 eV. The first transition at that point whose mean Kane energy is 1 eV or more lies 1.75 eV higher.", "Some polarisation reaches 1 per μm at 2.01 eV, and at 2.13 eV all of them do, a spread of 0.12 eV. By axis, it is first reached at 2.01 eV across c and 2.13 eV along c.", "Up to 9 eV, the mean ε₂, smoothed by 0.1 eV, has 5 peaks, of which the lowest in energy and the most prominent are 6.3 at 2.4 eV, 5.7 at 3.9 eV, 5.1 at 4.9 eV and 7.1 at 5.9 eV.", "Light of 589 nm lies above the direct gap, so the index there is the real part of a complex one, which we haven't tested and which can change fast with the wavelength. The mean index doesn't rise from 656 nm to 486, where it is 3.05 and 2.74, so it has no Abbe number.", "Sunlight (AM1.5G) offers 15.2 mA/cm² above the band gap of 1.97 eV, of which a film 500 nm thick on a mirror, with no reflection at its front, absorbs 14.3. With only the radiative loss of a perfect absorber with that gap, a film's efficiency would be 22.0%."]}, "run_times": {"this_property": ["HSE06 single point with band energies (24 atoms, 15 k-points, bands at 9 k-points, spin-polarised): 24 min on 16 vCPUs (Intel Xeon).", "HSE06 single point with band energies (24 atoms, 15 k-points, bands at 9 k-points, spin-polarised): 14 min on 32 vCPUs (Intel Xeon).", "PBEsol+U single point, 2 runs (24 atoms, 6 k-points, spin-polarised): 38 to 55 s each on 4 vCPUs (Intel Xeon).", "PBEsol+U search for the lowest filling of the orbitals (24 atoms, 6 k-points, spin-polarised, light settings): 34 s on 4 vCPUs (Intel Xeon).", "r²SCAN+rVV10 single point with independent-particle optics, 2 runs (24 atoms, 75 k-points, spin-polarised): 50 s (1 k-point for the optics, 95 empty bands) and 36 min (171 empty bands, k·p interpolation between the k-points) on 16 vCPUs (Intel Xeon).", "Together these used 24 vCPU-hours."]}}